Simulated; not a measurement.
{"formula": "YF3", "space_group": "Pm-3m", "property": "refractive index and optical absorption", "method": {"name": "r²SCAN by independent particles, moved to HSE06's gap, without excitons, local fields, phonons or spin–orbit coupling", "program": "dft", "known_error": "In our tests on 54 crystals with direct gaps over 1.2 eV, it missed the refractive index measured below the gap by 3% on average, while Abbe numbers were about a quarter too high, and absorption near the edge was often only half the measured."}, "notes": ["The onsets rest on HSE06's gap, which is too narrow in such halides, and leave out excitons, which lower a real edge and so take back part of that error. In our tests on five, that gap lay from 1.5 eV under the measured edge of absorption to 0.3 above it.", "The remaining notes are on the crystal's structure and ground state.", "A real form can lie above another if it is made at high pressure or temperature. DFT can also misrank two forms, as r²SCAN puts rutile above anatase, and hcp Co above bcc.", "The gap of a halide in r²SCAN is typically 25 to 35% too narrow, by our tests."], "structure": {"cell": {"a": 4.352}, "sites": [["Y", "1a", 0, 0, 0], ["F", "3d", 0.5, 0, 0]], "relaxed_in": "r²SCAN", "starting_structure": "a calculated one from the Alexandria database"}, "values": {"refractive_index_at_long_wavelengths": 1.36, "electronic_permittivity": 1.86, "refractive_index_at_589_nm": 1.37, "abbe_number": 90, "onset_of_direct_absorption_at_1_per_μm_eV": 9.7, "onset_above_band_gap_eV": 0.44, "onset_of_direct_absorption_at_10_per_μm_eV": 10.5, "direct_absorption_at_589_nm_per_μm": 0, "efficiency_of_an_ideal_solar_cell_0.5_μm_thick_by_direct_absorption_percent": 0.0}, "measured": ["Measured on YF3 (Pnma): electronic permittivity 2.397 (along b, 295 K, polarized infrared reflectance).", "Measured on YF3 (Pnma): electronic permittivity 2.453 (along c, 295 K, polarized infrared reflectance).", "Measured on YF3 (Pnma): refractive index 1.46 (at 2500 nm)."], "ground_state": {"method": "r²SCAN", "program": "dft", "energy_above_hull_meV_per_atom": 111, "magnetic_order": "none"}, "notes_on_the_results": {"notes": ["Every transition is moved up by 1.27 eV, which makes the least direct gap 9.69 eV, as in HSE06. The band gap in HSE06 is 9.26 eV, and without phonons nothing is absorbed between the two.", "The transition across r²SCAN's least direct gap, at Γ, is allowed: its Kane energy 2|p|²/m is 4.59 eV, as a mean over polarisations. That is summed over the 6 transitions within about 0.03 eV of the lowest.", "Up to 17 eV, the mean ε₂, smoothed, has peaks of 3.0 at 11.3 eV and 2.9 at 13.6 eV.", "The remaining notes are on the crystal's structure and ground state.", "The crystal lies 111 meV per atom above another structure of this formula, a measured one (COD 4124705) in space group Pnma."]}, "run_times": {"this_property": ["HSE06 single point with band energies (4 atoms, 54 k-points, bands at 2 k-points): 6 s on 16 vCPUs (AMD EPYC).", "r²SCAN single point with independent-particle optics, 2 runs (4 atoms, 256 k-points): 4 s (1 k-point for the optics, 19 empty bands) and 9 s (26 empty bands) on 4 vCPUs (AMD EPYC).", "Together these used 2.5 vCPU-minutes."]}}